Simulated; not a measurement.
{"formula": "Ca12MgAg5", "space_group": "Immm", "property": "Bader charges", "method": {"name": "r²SCAN, with Bader's analysis of the density", "program": "our DFT code", "known_error": "In our tests on over 100 crystals, our DFT code's and VASP's mean charges of an element differed by 0.01 e in the median, and by about 0.3 e at most, in perchlorates, where our DFT code's match a calculation with all the electrons."}, "notes": ["Sites are numbered by element in the order of the structure's list, and are given only where an element's atoms differ by 0.05 e or more.", "A Bader charge is not an oxidation state: in a salt it's usually smaller, and in an alloy it also counts how the atoms share the space.", "Our own script averages the atoms' charges, and gives any maximum of the density on a bond between two like atoms of a non-metal or metalloid to those atoms.", "Electrons between the atoms, as in an electride, count as an atom's unless the density has a maximum there."], "values": {"mean_charges_e": {"Ca": 1.12, "Mg": -2.95, "Ag": -2.11}, "charges_of_unlike_sites_e": {"Ca1": 1.01, "Ca2": 1.13, "Ca3": 1.23, "Ag1": -1.96, "Ag2": -2.17, "Ag3": -2.12}, "mean_basin_volumes_Å3": {"Ca": 20.9, "Mg": 78.6, "Ag": 49.8}}, "structure": {"cell": {"a": 9.967, "b": 10.224, "c": 11.36}, "sites": [["Ca", "8l", 0, 0.1918, 0.2662], ["Ca", "8m", 0.3045, 0, 0.1699], ["Ca", "8n", 0.2172, 0.3191, 0], ["Mg", "2a", 0, 0, 0], ["Ag", "2c", 0.5, 0.5, 0], ["Ag", "4h", 0, 0.3475, 0.5], ["Ag", "4j", 0.5, 0, 0.3753]], "relaxed_in": "r²SCAN", "starting_structure": "a calculated one from the Alexandria database"}, "ground_state": {"method": "r²SCAN", "program": "our DFT code", "energy_above_hull_meV_per_atom": 19, "magnetic_order": "none"}, "run_times": {"this_property": ["Our DFT code, r²SCAN single point with Bader charges (18 atoms, 192 k-points): 33 s on 16 vCPUs (AMD EPYC)."]}}